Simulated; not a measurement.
{"formula": "Na4Ag", "space_group": "I4_1/a", "property": "optical response and colour of a metal", "method": {"name": "r²SCAN", "program": "dft", "known_error": "In our tests on 21 metals, its reflectance near 633 nm missed the measured one by 4 percentage points in the median, but by 19 to 28 in copper, TiN and AuAl₂, and in an earlier test by 38 in VN."}, "notes": ["The spectrum is that of independent particles, without local fields or spin–orbit coupling. The free electrons' damping isn't calculated, but taken as 0.1 eV. The transitions between bands are smeared by 0.1 eV, and their lifetimes, which would smooth peaks and dips, are left out.", "A reflectance is a flat surface's at normal incidence, and the colour is that of its mirror reflection in daylight. They and ε are means over polarisations. The film is free-standing and has that mean ε, and the sunlight is AM1.5G. The sphere is far smaller than the wavelength, and a value for a range is a mean over photon energy.", "r²SCAN puts the filled d bands of Ag too high, so any transitions from them begin too low, in a true metal by some tenths of an eV.", "The lowest plasmon is taken as the first energy at which ε₁ rises through zero with an ε₂ under 2, or under 5 if that zero is sharp. The strongest peak of energy loss can lie far higher."], "values": {"unscreened_plasma_energy_of_free_electrons_eV": 4.18, "polarisation_of_plasmon_and_onset": "none, as they are those of the mean ε", "lowest_plasmon_eV": 6.12, "interband_onset_eV": null, "reflectance_percent": {"450 nm": 76, "550 nm": 85, "633 nm": 88, "650 nm": 88}, "permittivity_at_633_nm": {"ε1": -9.8, "ε2": 2.3}, "interband_ε2": {"0.5 eV": 64, "0.75 eV": 50, "1 eV": 21, "1.25 eV": 9.8, "1.5 eV": 5.0, "2 eV": 1.9, "3 eV": 1.2, "5 eV": 0.69}, "plasmonic_quality_−ε1/ε2_at_633_nm": 4.3, "colour_CIELAB": {"L*": 94, "a*": 0, "b*": 6, "C*": 6}, "sunlight_absorbed_by_an_opaque_piece_percent": 16, "daylight_through_a_10_nm_film_percent": 70, "width_of_hyperbolic_range_eV": 0.0, "absorption_of_a_small_sphere_in_water_um2_per_um3": {"400 to 700 nm": 97, "700 to 1350 nm": 3.1}, "mean_interband_ε2_from_800_to_2500_nm": 28}, "structure": {"origin_choice": 2, "cell": {"a": 6.634, "c": 14.642}, "sites": [["Na", "16f", 0.1476, 0.0162, 0.2959], ["Ag", "4a", 0, 0.25, 0.125]], "relaxed_in": "r²SCAN", "starting_structure": "a calculated one from the Alexandria database"}, "ground_state": {"method": "r²SCAN", "program": "dft", "energy_above_hull_meV_per_atom": 68, "magnetic_order": "none"}, "notes_on_the_results": {"notes": ["The free electrons' plasma energy is 4.18 eV (4.1 across c and 4.3 along c). With the transitions between bands, the lowest plasmon lies at 6.12 eV, where the mean ε₁ rises through zero and ε₂, with the free electrons' part, is 0.49. By axis, the lowest plasmons are: 6.10 eV across c and 6.15 eV along c.", "Up to 8 eV, the mean ε₂ of the transitions between bands has a local peak of 0.69 at 5.0 eV. It is already over 1 at 0.3 eV, the lowest energy that is looked at, so no onset is given. But it falls under 1 higher up. Counting only energies below 5 eV, it stays there longest from 3.29 eV, and that stretch lasts up to 21 eV, as far as is looked. A clear window, in which it stays under 1 just above the plasmon, is looked for only where the plasmon lies under 5 eV.", "Between 0.5 and 5 eV, a small sphere of it in water absorbs with its most prominent peak at 3.13 eV, where its cross-section for each volume is 260 μm² per μm³ and ε is −3.3 + 1.1i for the polarisation that absorbs most. The sphere's plasmon needs ε₁ near −3.5 and a small ε₂.", "From 6.53 eV to 6.69 eV, ε₁ is negative for one polarisation and positive for another. But to count as hyperbolic it has to be larger in size than ε₂ in both, and no such range is 0.05 eV wide. Within that stretch it comes nearest at 6.60 eV, where ε is 0.02 + 0.50i across c and −0.01 + 0.49i along c.", "The remaining notes are on the crystal's structure and ground state.", "Another structure of this formula, one from Alexandria in space group Ibam, lies 38 meV per atom below the crystal."]}, "run_times": {"this_property": ["r²SCAN single point with independent-particle optics (10 atoms, 200 k-points, 87 empty bands): 15 min on 4 vCPUs (AMD EPYC)."]}}